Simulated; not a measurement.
{"series": "β-Hydride elimination from vinyl in B(vinyl)Z2, in the gas", "what_changes": "the ligand Z, which stays", "about": "These values are gathered from the members' own records, and the series may have further members that aren't given here. A pair of members is compared in the methods that have both. The methods disagree on it if two put it in opposite orders, each by more than any stated margin, and it's otherwise too close to tell if one is within that margin. Signs are counted likewise. A percentage is null where the mean size is within the margin. Agreement between methods doesn't show that they're right.", "quantities": [{"quantity": "the reaction's enthalpy at 298 K, in kJ/mol", "methods_and_checks": ["Single points, in Gaussian bases, on PBE0-D3(BJ) structures, with shared vibrational and spin–orbit terms. CCSD(T) is in a triple-zeta basis, with MP2's correction to quadruple zeta. A member may never have been made. The check that follows covers only the members that are marked as within it. On 16 measured enthalpies of reductive elimination (of H2, CH4, SiH4 or a halogen, mostly from groups 13 and 14), ωB97M-V is off by a mean of 11 kJ/mol (3.7%), and passes the marks that were set beforehand."], "members": [{"member": "BH2(vinyl) (Z = H)", "ωB97M-V": 206.9, "PBE0-D3(BJ)": 230.2, "r²SCAN-D4": 221.4, "ωB97M(2)": 202.8, "CCSD(T)": 198.3}, {"member": "BMe2(vinyl) (Z = Me)", "ωB97M-V": 198.4, "PBE0-D3(BJ)": 219.8, "r²SCAN-D4": 210.6, "ωB97M(2)": 195.1, "CCSD(T)": 192.7}, {"member": "B(vinyl)3 (Z = vinyl, vinyl)", "ωB97M-V": 188.6, "PBE0-D3(BJ)": 211.1, "r²SCAN-D4": 202.1, "ωB97M(2)": 185.0, "CCSD(T)": 183.7}, {"member": "B(vinyl)Cl2 (Z = Cl)", "ωB97M-V": 204.3, "PBE0-D3(BJ)": 226.3, "r²SCAN-D4": 218.2, "ωB97M(2)": 200.6, "CCSD(T)": 196.7}], "agreement": {"margin": 4.0, "all methods": {"on_each_member's_sign": {"agree": 4, "disagree": 0}, "on_each_pair's_order": {"agree": 4, "disagree": 0, "too_close_to_tell": 2}}, "PBE0-D3(BJ) against ωB97M-V": {"on_each_member's_sign": {"agree": 4, "disagree": 0}, "on_each_pair's_order": {"agree": 5, "disagree": 0, "too_close_to_tell": 1}, "mean_difference": 22.3, "mean_absolute_difference_as_percent_of_the_mean_size": 11.2, "mean_absolute_difference_in_changes_between_members_as_percent_of_their_mean_size": 10.2}, "r²SCAN-D4 against ωB97M-V": {"on_each_member's_sign": {"agree": 4, "disagree": 0}, "on_each_pair's_order": {"agree": 5, "disagree": 0, "too_close_to_tell": 1}, "mean_difference": 13.5, "mean_absolute_difference_as_percent_of_the_mean_size": 6.8, "mean_absolute_difference_in_changes_between_members_as_percent_of_their_mean_size": 12.0}, "ωB97M(2) against ωB97M-V": {"on_each_member's_sign": {"agree": 4, "disagree": 0}, "on_each_pair's_order": {"agree": 5, "disagree": 0, "too_close_to_tell": 1}, "mean_difference": -3.68, "mean_absolute_difference_as_percent_of_the_mean_size": 1.8, "mean_absolute_difference_in_changes_between_members_as_percent_of_their_mean_size": 4.1}, "CCSD(T) against ωB97M-V": {"on_each_member's_sign": {"agree": 4, "disagree": 0}, "on_each_pair's_order": {"agree": 4, "disagree": 0, "too_close_to_tell": 2}, "mean_difference": -6.7, "mean_absolute_difference_as_percent_of_the_mean_size": 3.4, "mean_absolute_difference_in_changes_between_members_as_percent_of_their_mean_size": 21.4}}}, {"quantity": "the saddle point's enthalpy over the separate reactants at 298 K, in kJ/mol", "methods_and_checks": ["Single points, in Gaussian bases, on PBE0-D3(BJ) structures, with shared vibrational and spin–orbit terms. CCSD(T) is in a triple-zeta basis, with MP2's correction to quadruple zeta. A member may never have been made. The check that follows covers only the members that are marked as within it. A check on 9 measured activation energies (of β-hydride elimination from alkyls of B, Al and Ga, and of the decay of SiH4, Si2H6 and GeH4) missed its marks, as only 5 gave a saddle in PBE0. With ωB97M-V added for such saddles, 9 of the same cases give one, and ωB97M-V is off by a mean of 10 kJ/mol (6.3%), and most on Si2H6, whose saddle lies under its products. Its changes between like molecules are 83% off, and too few are clear for a verdict."], "members": [{"member": "BH2(vinyl) (Z = H)", "note": "PBE0-D3(BJ) gave no saddle here that could be followed down to both sides, so for this barrier the structures and vibrations of the saddle and the reactants are ωB97M-V's. In enthalpy the saddle lies below the separate products, so parting those takes more than this barrier.", "ωB97M-V": 170.1, "PBE0-D3(BJ)": 167.1, "r²SCAN-D4": 161.9, "ωB97M(2)": 175.4, "CCSD(T)": 178.4}, {"member": "BMe2(vinyl) (Z = Me)", "ωB97M-V": 217.8, "PBE0-D3(BJ)": 221.7, "r²SCAN-D4": 217.6, "ωB97M(2)": 218.4, "CCSD(T)": 218.5}, {"member": "B(vinyl)3 (Z = vinyl, vinyl)", "ωB97M-V": 206.4, "PBE0-D3(BJ)": 223.8, "r²SCAN-D4": 217.8, "ωB97M(2)": 207.1, "CCSD(T)": 205.4}, {"member": "B(vinyl)Cl2 (Z = Cl)", "ωB97M-V": 245.1, "PBE0-D3(BJ)": 247.3, "r²SCAN-D4": 247.3, "ωB97M(2)": 251.3, "CCSD(T)": 253.6}], "agreement": {"margin": 4.0, "all methods": {"on_each_member's_sign": {"agree": 4, "disagree": 0}, "on_each_pair's_order": {"agree": 5, "disagree": 0, "too_close_to_tell": 1}}, "PBE0-D3(BJ) against ωB97M-V": {"on_each_member's_sign": {"agree": 4, "disagree": 0}, "on_each_pair's_order": {"agree": 5, "disagree": 0, "too_close_to_tell": 1}, "mean_difference": 5.12, "mean_absolute_difference_as_percent_of_the_mean_size": 3.2, "mean_absolute_difference_in_changes_between_members_as_percent_of_their_mean_size": 26.6}, "r²SCAN-D4 against ωB97M-V": {"on_each_member's_sign": {"agree": 4, "disagree": 0}, "on_each_pair's_order": {"agree": 5, "disagree": 0, "too_close_to_tell": 1}, "mean_difference": 1.3, "mean_absolute_difference_as_percent_of_the_mean_size": 2.6, "mean_absolute_difference_in_changes_between_members_as_percent_of_their_mean_size": 25.9}, "ωB97M(2) against ωB97M-V": {"on_each_member's_sign": {"agree": 4, "disagree": 0}, "on_each_pair's_order": {"agree": 6, "disagree": 0}, "mean_difference": 3.2, "mean_absolute_difference_as_percent_of_the_mean_size": 1.5, "mean_absolute_difference_in_changes_between_members_as_percent_of_their_mean_size": 9.1}, "CCSD(T) against ωB97M-V": {"on_each_member's_sign": {"agree": 4, "disagree": 0}, "on_each_pair's_order": {"agree": 6, "disagree": 0}, "mean_difference": 4.12, "mean_absolute_difference_as_percent_of_the_mean_size": 2.2, "mean_absolute_difference_in_changes_between_members_as_percent_of_their_mean_size": 15.3}}}]}